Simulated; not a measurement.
{"formula": "SeS2", "space_group": "C2", "property": "Seebeck coefficient against doping and temperature", "of": {"carriers": "holes"}, "method": {"name": "Boltzmann equation at a constant relaxation time, on HSE06's bands with spin–orbit coupling, as our own script fitted them to its levels and r²SCAN's", "program": "The DFT code and BoltzTraP2 26.3.1", "known_error": "In our only tests with gaps over 1 eV in r²SCAN, on three oxides and TiCoSb, whose gaps reach 2.2 eV, it fell short of all 14 measured coefficients, typically by a third."}, "notes": ["BoltzTraP2 interpolated the bands from 652 k-points that symmetry leaves distinct, and misses further points near the edges by about 2 meV.", "Each mass is that of one parabolic band with as many holes and the same conductivity or Seebeck coefficient.", "The values without an axis are for grains of all orientations side by side. In so low a symmetry the axes are the conductivity's principal ones, which are found anew at each doping and temperature.", "While one sign of carrier conducts, the coefficient depends on how the relaxation time changes with energy, and not on its length. The second set of values has scattering in proportion to the density of states, which in doped crystals missed measurements by more, nearly always falling short, and sometimes had the wrong sign.", "The highest power factor is sought among the dopings of 10¹⁷ to 10²¹ per cm³ that give the coefficient the carriers' own sign, and leave the Fermi level within 0.5 eV of the gap.", "Doping only moves the Fermi level in the static crystal's bands, which is crude at 10²¹ per cm³. Phonon drag and polarons are left out, and whether the crystal can be so doped or so heated isn't calculated.", "The remaining notes are on the crystal's structure and ground state.", "The gap in r²SCAN+rVV10 is typically 20 to 30% too narrow, by our tests."], "values": {"net_doping_per_cm3": [1e+18, 1e+19, 1e+20, 1e+21], "seebeck_coefficient_microvolt_per_K": {"300 K": [538, 341, 156, 50], "600 K": [630, 432, 240, 93], "900 K": [688, 490, 296, 128]}, "seebeck_coefficient_with_scattering_by_density_of_states_microvolt_per_K": {"300 K": [493, 297, 118, 5], "600 K": [573, 375, 182, 32], "900 K": [622, 424, 229, 64]}, "seebeck_coefficient_by_axis_microvolt_per_K": {"best conducting": {"300 K": [536, 339, 153, 49], "600 K": [626, 428, 236, 93], "900 K": [686, 488, 294, 131]}, "second": {"300 K": [540, 343, 158, 46], "600 K": [629, 431, 238, 85], "900 K": [683, 485, 290, 117]}, "third": {"300 K": [542, 345, 160, 61], "600 K": [643, 445, 254, 105], "900 K": [705, 507, 312, 138]}}, "conductivity_over_relaxation_time_1e18_per_ohm_m_s": {"300 K": [0.045, 0.45, 4.4, 35], "600 K": [0.041, 0.41, 4.0, 33], "900 K": [0.037, 0.37, 3.6, 30]}, "conductivity_over_relaxation_time_by_axis_1e18_per_ohm_m_s": {"best conducting": {"300 K": [0.065, 0.65, 6.4, 47], "600 K": [0.059, 0.58, 5.7, 45], "900 K": [0.051, 0.51, 5.0, 42]}, "second": {"300 K": [0.048, 0.48, 4.7, 38], "600 K": [0.044, 0.44, 4.3, 35], "900 K": [0.039, 0.39, 3.8, 31]}, "third": {"300 K": [0.021, 0.21, 2.1, 20], "600 K": [0.02, 0.2, 2.0, 19], "900 K": [0.02, 0.2, 1.9, 18]}}, "fermi_level_below_the_valence_band_top_eV": {"300 K": [-0.1, -0.04, 0.04, 0.22], "600 K": [-0.25, -0.13, 0.0, 0.2], "900 K": [-0.43, -0.25, -0.07, 0.18]}, "conductivity_mass_in_electron_masses": {"300 K": [0.63, 0.63, 0.64, 0.8], "600 K": [0.69, 0.69, 0.7, 0.86], "900 K": [0.77, 0.77, 0.79, 0.93]}, "seebeck_mass_in_electron_masses": {"300 K": [1.4, 1.4, 1.4, 1.7], "600 K": [1.4, 1.4, 1.4, 1.6], "900 K": [1.5, 1.5, 1.5, 1.6]}, "highest_power_factor_over_relaxation_time_1e10_W_per_m_K2_s": {"300 K": 11, "600 K": 30, "900 K": 50}, "doping_at_that_power_factor_per_cm3": {"300 K": 1e+20, "600 K": 5e+20, "900 K": 7e+20}, "seebeck_coefficient_at_that_power_factor_microvolt_per_K": {"300 K": 145, "600 K": 127, "900 K": 147}, "gap_of_these_bands_eV": 2.3}, "structure": {"cell": {"a": 7.698, "b": 4.287, "c": 4.612, "beta": 90.78}, "sites": [["Se", "2a", 0, 0, 0], ["S", "4c", 0.0955, 0.3271, 0.3458]], "relaxed_in": "r²SCAN+rVV10", "starting_structure": "a calculated one from the Alexandria database"}, "ground_state": {"method": "r²SCAN+rVV10", "program": "dft", "energy_above_hull_meV_per_atom": 49, "magnetic_order": "none"}, "notes_on_the_results": {"notes": ["The bands are r²SCAN's, corrected by a fit to HSE06's own levels at 73 k-points. Near the edges the fit misses a point that is left out of it by about 5 meV, on average.", "The bands have a gap of 2.30 eV, against a gap of 1.67 eV in r²SCAN with spin–orbit coupling.", "Within 0.3 eV of their top, the valence bands have maxima at the zone-boundary point k = (0.5, 0.5, −0.5) (2 valleys) and at the zone-boundary point k = (1, 0, −0.5) (one valley, 0.18 eV lower). Here k is in the reciprocal axes of the conventional cell. Valleys with a barrier of under 15 meV between them count as one."]}, "run_times": {"this_property": ["r²SCAN single point, 2 runs (3 atoms): 8 s (120 k-points) and 12 s (480 k-points) on 4 vCPUs (Intel Xeon).", "r²SCAN single point with band energies, 3 runs (3 atoms, 120 k-points): from 5 s (bands at 39 k-points) to 10 s (bands at 206 k-points) on 4 vCPUs, summing to 23 s.", "r²SCAN+SOC single point with band energies, 3 runs (3 atoms, 120 k-points): from 9 s (bands at 139 k-points) to 13 s (bands at 244 k-points) on 16 vCPUs (AMD EPYC), summing to 34 s.", "r²SCAN+SOC single point with band energies, 3 runs (3 atoms, 120 k-points): from 8 s (bands at 13 k-points) to 12 s (bands at 25 k-points) on 4 vCPUs (AMD EPYC), summing to 29 s.", "Gaussian-process model of a hybrid's correction to the bands, 3 runs: 2 to 3 s each on 4 vCPUs (AMD EPYC), summing to 7 s.", "HSE06+SOC single point with band energies, 2 runs (3 atoms, 72 k-points, light settings): 21 s (bands at 28 k-points) and 21 s (bands at 20 k-points) on 16 vCPUs (AMD EPYC).", "BoltzTraP2, band interpolation and Boltzmann transport (3 atoms, 10 bands, 652 irreducible k-points): 13 s on 4 vCPUs (AMD EPYC).", "BoltzTraP2, band interpolation and search for valleys (3 atoms, 10 bands, 652 irreducible k-points): 9 s on 4 vCPUs (AMD EPYC).", "Together these used 27 vCPU-minutes."]}}